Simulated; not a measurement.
{"formula": "V10Ga6N", "space_group": "P-31m", "property": "relaxed structure and formation energy", "method": {"name": "r²SCAN", "program": "dft", "known_error": "On magnetic metals in our tests, it missed measured formation enthalpies by 0.08 eV per atom and volumes by 2% on average. Its competing phases and elements may have used any of our builds. Put on one zero, their energies agreed within 0.13 meV per atom in nine of ten, but about one magnetic run in fifty ended in another state."}, "notes": ["A learned potential took the relaxation's first steps, and DFT finished it. No distortion of lower symmetry was looked for, except any that an order of spins or orbitals brings, so the crystal may be unstable against one.", "The hull is built from a list of measured and predicted phases of these elements, in the same method. Most of those were relaxed by a learned potential and then loosely by DFT, which in a few left the potential's cell as it was.", "In our tests the cohesive energies of 22 transition metals missed by 0.4 eV per atom on average, and a compound carries its elements' errors in proportion.", "The states at the Fermi level are averaged over about 0.1 eV.", "A label such as V1 counts that element's sites, in the structure's order.", "The formation energy is relative to bcc V, α-Ga and N₂ molecules.", "Our list of phases has no other structure of this formula, so none was compared.", "r²SCAN can give a metal moments that are too large, or that the real one lacks, and can choose the wrong order."], "values": {"formation_energy_eV_per_atom": -0.44, "energy_above_hull_meV_per_atom": 0, "cohesive_energy_eV_per_atom": 4.47, "band_gap_eV": 0.0, "states_at_fermi_level_per_eV_per_atom": 0.43, "unenhanced_sommerfeld_coefficient_mJ_per_K2_per_mol_of_atoms": 1.01, "density_g_per_cm3": 6.97, "volume_Å3_per_atom": 13.2, "magnetic_order": "ferrimagnetic", "kind_of_order_is_decided_in_this_method": true, "net_moment_μB_per_formula_unit": 0.36, "dimensions_of_bonding": 3, "is_polar": false, "nearest_neighbours_Å": {"V–N": 2.04, "V–V": 2.43, "V–Ga": 2.52}, "neighbours": {"V1": "8 V (2 at 2.43 and 6 at 3.14 Å) and 6 Ga at 2.54 Å", "V2": "8 V (2 at 2.43 and 6 at 3.16 Å) and 6 Ga at 2.52 Å", "V3": "1 N at 2.04 Å, 5 Ga (2 at 2.56, 1 at 2.70 and 2 at 2.75 Å) and 10 V at 2.87 to 3.16 Å", "Ga": "9 V at 2.52 to 2.75 Å and 2 Ga at 2.77 and 2.85 Å", "N": "6 V at 2.04 Å [NV₆ octahedron]"}, "lowest_mixture_of_other_formulas": [{"formula": "VGa", "space_group": "P4/mmm", "share_of_atoms": 0.588, "formation_energy_eV_per_atom": -0.301, "structure_is_by_analogy": true}, {"formula": "V3Ga", "space_group": "Fm-3m", "share_of_atoms": 0.235, "formation_energy_eV_per_atom": -0.278, "structure_is_from": "our own calculations"}, {"formula": "V2N", "space_group": "P-31m", "share_of_atoms": 0.176, "formation_energy_eV_per_atom": -1.094, "structure_is_from": "the Materials Project"}], "energy_above_that_mixture_meV_per_atom": -4}, "structure": {"cell": {"a": 7.305, "c": 4.856}, "sites": [["V", "2c", "1/3", "2/3", 0], ["V", "2d", "1/3", "2/3", 0.5], ["V", "6k", 0.2265, 0, 0.2457], ["Ga", "6k", 0.4035, 0, 0.745], ["N", "1a", 0, 0, 0]], "relaxed_in": "r²SCAN", "before_relaxation": {"source": "a calculated one from the Alexandria database", "space_group": "P-31m", "cell": {"a": 7.348, "c": 4.897}, "sites": [["V", "2c", "1/3", "2/3", 0], ["V", "2d", "1/3", "2/3", 0.5], ["V", "6k", 0.2274, 0, 0.2439], ["Ga", "6k", 0.4027, 0, 0.7444], ["N", "1a", 0, 0, 0]]}}, "notes_on_the_results": {"notes": ["The relaxed crystal is itself among the listed phases, one from Alexandria."]}, "run_times": {"relaxation_and_ground_state": ["The learned potential PET-OMat, first guess at the structure, which DFT may not use (17 atoms): 11 s on 4 vCPUs (AMD EPYC).", "r²SCAN single point, 2 runs (17 atoms, 80 k-points, spin-polarised): 57 to 62 s each on 4 vCPUs (AMD EPYC).", "r²SCAN single point, 3 runs (spin-polarised, light settings): from 72 s to 4.6 min (both of those: 17 atoms, 288 k-points) on 16 vCPUs (AMD EPYC), summing to 9.0 min.", "r²SCAN relaxation, 3 runs (17 atoms, 200 k-points, 5 steps): from 12 s to 23 s (spin-polarised) on 16 vCPUs (AMD EPYC), summing to 48 s.", "r²SCAN single point (17 atoms, 288 k-points, light settings): 14 s on 4 vCPUs (AMD EPYC).", "r²SCAN single point, 6 runs (17 atoms): from 11 s to 30 s (both of those: 288 k-points, spin-polarised, light settings) on 16 vCPUs (AMD EPYC), summing to 1.7 min.", "r²SCAN single point with band energies (17 atoms, 490 k-points, bands at 152 k-points, spin-polarised): 37 s on 16 vCPUs (AMD EPYC).", "Together these used 3.4 vCPU-hours."]}}